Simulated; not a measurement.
{"formula": "Bi2Te3", "space_group": "R-3m", "property": "point defect", "of": {"defect": "Tm on Bi's site"}, "method": {"name": "HSE06 supercell at one k-point, with the atoms relaxed from where r²SCAN+rVV10 left them after a search in PBEsol, and corrected for its size, with r²SCAN+rVV10's changes of energy in a larger supercell of 95 atoms, with the 4f electrons of Tm held in the core, as many as Tm³⁺ has", "program": "VASP 6.6.1, with our DFT code for the band gap and the permittivities, and pydefect 0.10.1 for the correction", "known_error": "This sort of defect wasn't checked systematically, but donors' levels deeper than 0.1 eV were 0.3 eV from measured ones on average, and anion vacancies' 0.5 eV; any level at which the 4f shell of Tm gains or loses an electron is missing, and so is any charge that needs one; those tests had no larger supercell and no relaxation in the hybrid."}, "notes": ["Charges from +2 to −2 were calculated, in a supercell of 50 atoms whose images lie 11.6 Å apart. There, at one mean-value k-point, away from Γ, VASP relaxed 22 defect structures with PBEsol, and then, with r²SCAN+rVV10, the best at each charge that the defect held. A relaxation stops, often at its first step in the second functional, once it is predicted to gain under 4 meV more in the first or 8 meV in the second, and that gain is counted. One that runs out of steps may have up to 50 meV left. The size correction (after Kumagai and Oba) uses a static permittivity of 23 to 101 by axis.", "The 4f electrons of Tm are held in the core, so any band edge, level or trapping that they would bring is left out.", "An electron that might trap itself beside it wasn't sought. Only the nearest neighbours are listed, so longer bonds may be left out.", "The remaining notes are on the crystal's structure and ground state.", "The ground state's two gaps alone don't show whether spin–orbit coupling has inverted the bands.", "Without spin–orbit coupling, the gap in r²SCAN+rVV10 of a compound of Pb, Bi or Po can be far wider than the real one, as it is in PbTe and Bi₂Te₃.", "With spin–orbit coupling a gap in r²SCAN+rVV10 is usually too narrow, unless the bands are inverted, so it needn't be nearer the real one than the gap without."], "caution": "The crystal's structure or ground state is in some doubt; see the notes after the results.", "values": {"host_band_gap_eV": 0.87, "stable_charges": [0], "transition_levels": []}, "structure": {"cell": {"a": 4.393, "c": 31.468}, "sites": [["Bi", "6c", 0, 0, 0.3982], ["Te", "3a", 0, 0, 0], ["Te", "6c", 0, 0, 0.2141]], "relaxed_in": "r²SCAN+rVV10", "starting_structure": "a measured one from the Crystallography Open Database"}, "ground_state": {"method": "r²SCAN+rVV10", "program": "our DFT code", "energy_above_hull_meV_per_atom": 0, "magnetic_order": "none"}, "notes_on_the_results": {"notes": ["VASP then relaxed the perfect cell and two of the defect's structures in HSE06, on the same lattice but without dispersion forces. The perfect cell's atoms moved by up to 0.04 Å, which gained 0.05 eV, and the defect's structures were given the same moves beforehand. The valence-band top is the perfect cell's highest level, moved by r²SCAN's step from its k-point to the true top. The gap of 0.87 eV is HSE06's by our DFT code on r²SCAN's structure, plus the 0.01 eV by which relaxing widened it at the cell's k-point. These values leave out spin–orbit coupling, which narrows the ground state's gap by 0.63 eV.", "With r²SCAN+rVV10, VASP also relaxed the states that are stable or nearly so in a larger supercell, of 95 atoms whose images lie 15.2 Å apart, and corrected them likewise. That changed their energies by −0.12 eV at 0. HSE06 wasn't run in that cell, and its energies at those charges are given the same changes.", "The defect is neutral at every Fermi level, with no level found in the gap. No positive state was found to be stable in the gap (though the crossing (+2/0) lies only 0.31 eV inside the valence band). No negative state was found to be stable in the gap.", "Counting from the valence-band top, the study from r²SCAN+rVV10's energies, in HSE06's gap of 0.86 eV on r²SCAN's structure, has no level in the gap.", "At a charge of 0, it has 6 Te at 3.07 Å, where Bi had 6 Te at 3.05 to 3.24 Å.", "At a charge of +2 it can rearrange, but the best such structure that was found misses being stable by 0.61 eV where it comes nearest: it has 6 Te at 2.96 to 3.09 Å, where Bi had 6 Te at 3.05 to 3.24 Å, and lies 0.5 Å off the site, and 2 Te atoms have moved 0.8 to 0.9 Å off their sites.", "The defect's own relaxation in HSE06 gained 0.03 eV at +2 and 0.01 eV at 0.", "The remaining notes are on the crystal's structure and ground state.", "Learned potentials relaxed some other structures of this formula and put them higher, and DFT didn't calculate them, so one may still be lower."]}, "run_times": {"this_property": ["Our DFT code, r²SCAN single point, 2 runs (5 atoms): 4 s (64 k-points) and 5 s (338 k-points) on 4 vCPUs (AMD EPYC).", "Our DFT code, r²SCAN single point with band energies, 3 runs (5 atoms): from 5 s (144 k-points, bands at 23 k-points) to 10 s (144 k-points, bands at 94 k-points) on 4 vCPUs (AMD EPYC), summing to 21 s.", "Our DFT code, HSE06 single point with band energies (5 atoms, 100 k-points, bands at 6 k-points): 66 s on 16 vCPUs (AMD EPYC).", "Our DFT code, r²SCAN DFPT Γ-point phonons, permittivity and Born charges with their ground state (5 atoms, 338 k-points, 3,136-point k-mesh for the density and further k-points of its own for the field's response): 84 s on 16 vCPUs (AMD EPYC).", "pydefect, finite-size charge corrections, 23 runs: 2 to 3 s each on 4 vCPUs, summing to 50 s.", "Its runs, timed or not, include those on the perfect crystal, and the semilocal search for the defect's structures."]}}